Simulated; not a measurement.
{"formula": "AgSbSCl2", "space_group": "Cmcm", "property": "spin–orbit splittings at the band edges", "method": {"name": "r²SCAN with spin–orbit coupling", "program": "dft", "known_error": "In our tests on 11 semiconductors with no atom heavier than tellurium, r²SCAN's split-off energies were typically 5% under the measured ones (in Carrier and Wei, arXiv:cond-mat/0403409), while its gaps are usually too narrow, and its spin splittings have had only one test against measurement (Sakano et al., arXiv:1205.3005)."}, "notes": ["The bands, and so the gap, were made self-consistent with spin–orbit coupling, with no atom moved.", "The crystal has an inversion, which with time reversal keeps every level twofold, so no band's spins are split.", "Coordinates of k are in the reciprocal axes of the conventional cell.", "The remaining notes are on the crystal's structure and ground state.", "r²SCAN+rVV10 puts Cu's and Ag's filled d levels too high, so such a compound's gap is typically 1 to 2 eV too narrow, and can close."], "values": {"r²SCAN_gap_without_the_coupling_eV": 1.05, "r²SCAN_gap_with_the_coupling_eV": 1.01, "valence_top_at": "zone-boundary point k = (0, 1, 0)", "conduction_bottom_at": "zone-boundary point k = (0, 1, 0)", "valence_spin_splitting_meV": 0, "valence_spin_splitting_coefficient_α_eV_Å": 0, "conduction_spin_splitting_meV": 0, "conduction_spin_splitting_coefficient_α_eV_Å": 0}, "structure": {"cell": {"a": 3.884, "b": 13.922, "c": 8.662}, "sites": [["Ag", "4a", 0, 0, 0], ["Sb", "4c", 0, 0.2976, 0.25], ["S", "4c", 0, 0.9184, 0.25], ["Cl", "8f", 0, 0.3452, 0.5543]], "relaxed_in": "r²SCAN+rVV10", "starting_structure": "a calculated one from the Alexandria database"}, "ground_state": {"method": "r²SCAN+rVV10", "program": "dft", "energy_above_hull_meV_per_atom": 18, "magnetic_order": "none"}, "notes_on_the_results": {"notes": ["Without the coupling, neither edge is a threefold level that lies clear of the other bands, so no split-off energy is given."]}, "run_times": {"this_property": ["r²SCAN single point, 2 runs (10 atoms): 9 s (40 k-points) and 17 s (192 k-points) on 4 vCPUs (Intel Xeon).", "r²SCAN single point with band energies, 3 runs (10 atoms, 40 k-points): from 11 s (bands at 7 k-points) to 20 s (bands at 86 k-points) on 4 vCPUs (Intel Xeon), summing to 48 s.", "r²SCAN+SOC single point with band energies (10 atoms, 40 k-points, with a search for the band edges over many further k-points): 5 s on 16 vCPUs (AMD EPYC).", "Together these used 6.3 vCPU-minutes."]}}